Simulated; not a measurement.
{"series": "on several surfaces: first Ta(NMe₂)₅ binds at X–H and loses NMe₂ as HNMe₂; and in this step N₂H₄ replaces the grafted group's NMe₂ with NHNH₂, releasing HNMe₂", "what_changes": "the surface", "about": "These values are gathered from the members' own records, and the series may have further members that aren't given here. A pair of members is compared in the methods that have both. The methods disagree on it if two put it in opposite orders, each by more than any stated margin, and it's otherwise too close to tell if one is within that margin. Signs are counted likewise. A percentage is null where the mean size is within the margin. Agreement between methods doesn't show that they're right.", "quantities": [{"quantity": "the adsorption energy, in eV", "methods_and_checks": ["Plane-wave PAW DFT on slabs in VASP 6.6.1, with no zero-point terms. A learned potential proposed the structures, r²SCAN+rVV10 converged them, and any other method is a single point on those. This sort of step missed our check against measurements. Against 4 measured apparent activation energies, of silanes with silica's OH and of water with Al–CH₃, with zero-point terms added, r²SCAN+rVV10 was off by 0.27 eV on average (31% of their mean size), and too low in 2. On the same structures the error was 0.26 eV (30%) in HSE06-D3(BJ), 0.28 eV (33%) in rev-vdW-DF2, 0.48 eV (56%) in RPBE. Of 5 differences over 0.3 eV between those cases, r²SCAN+rVV10 had the right sign in 3, and was off by 0.45 eV (55%) on average. One reference was measured in supercritical CO₂, and one is our slope through two measured rates. No barrier of a metal precursor, or on a nitride, was checked. As a rough test of energies, one molecule's ligand exchanges in r²SCAN+rVV10 released this share of a whole cycle's measured heat, which includes the film's condensation: 72% for Al₂O₃. These checks, and any counts of repeated searches, are from calculations in our DFT code, another code. On our DFT code's structures for 81 cases, VASP's barriers and energies differed from that code's by a mean 0.016 eV in r²SCAN+rVV10 (1.4% of their mean size), by 0.009 eV or less in HSE06-D3(BJ) and RPBE (under 1%), and by 0.031 eV in rev-vdW-DF2 (3%). In the 38 quickest of 64 cases that were repeated whole, r²SCAN+rVV10's values differed by a median 0.013 eV (1%). But three of those searches ended with another path or site, and had values up to fourfold, or 1.5 eV, apart. RPBE has no dispersion term, so can put a state that dispersion binds, as it does a large adsorbed molecule, far too high. The methods' agreement is therefore also counted without it. A value “on a cluster” is a hybrid's on the slab, corrected to the named method on a cluster that is cut from it, and so isn't independent of that hybrid's."], "members": [{"member": "α-cristobalite SiO₂(101) with 4.9 single silanols per nm²", "note": "Its own record lists a doubt. Its path starts with one bond already parted, for which no saddle was located. Its barrier is out of a deeper well, in which a bond has already changed.", "r²SCAN+rVV10": -0.82, "HSE06-D3(BJ)": -0.64, "rev-vdW-DF2": -0.67, "RPBE": 0.09, "ωB97M-V on a cluster": -0.74}, {"member": "β-Si₃N₄(0001) with 6.0 NH₂ and 6.0 NH per nm²", "note": "Its own record lists a doubt.", "r²SCAN+rVV10": -0.59, "HSE06-D3(BJ)": -0.53, "rev-vdW-DF2": -0.5, "RPBE": 0.19, "ωB97M-V on a cluster": -0.52}], "agreement": {"margin": 0.03, "all methods but RPBE and ωB97M-V on a cluster": {"on_each_member's_sign": {"agree": 2, "disagree": 0}, "on_each_pair's_order": {"agree": 1, "disagree": 0}}, "all methods": {"on_each_member's_sign": {"agree": 0, "disagree": 2}, "on_each_pair's_order": {"agree": 1, "disagree": 0}}, "HSE06-D3(BJ) against r²SCAN+rVV10": {"on_each_member's_sign": {"agree": 2, "disagree": 0}, "on_each_pair's_order": {"agree": 1, "disagree": 0}, "mean_difference": 0.12, "mean_absolute_difference_as_percent_of_the_mean_size": 17.0, "mean_absolute_difference_in_changes_between_members_as_percent_of_their_mean_size": 52.2}, "rev-vdW-DF2 against r²SCAN+rVV10": {"on_each_member's_sign": {"agree": 2, "disagree": 0}, "on_each_pair's_order": {"agree": 1, "disagree": 0}, "mean_difference": 0.12, "mean_absolute_difference_as_percent_of_the_mean_size": 17.0, "mean_absolute_difference_in_changes_between_members_as_percent_of_their_mean_size": 26.1}, "RPBE against r²SCAN+rVV10": {"on_each_member's_sign": {"agree": 0, "disagree": 2}, "on_each_pair's_order": {"agree": 1, "disagree": 0}, "mean_difference": 0.845, "mean_absolute_difference_as_percent_of_the_mean_size": 119.9, "mean_absolute_difference_in_changes_between_members_as_percent_of_their_mean_size": 56.5}, "ωB97M-V on a cluster against r²SCAN+rVV10": {"on_each_member's_sign": {"agree": 2, "disagree": 0}, "on_each_pair's_order": {"agree": 1, "disagree": 0}, "mean_difference": 0.075, "mean_absolute_difference_as_percent_of_the_mean_size": 10.6, "mean_absolute_difference_in_changes_between_members_as_percent_of_their_mean_size": 4.3}}}, {"quantity": "the reaction energy, in eV", "methods_and_checks": ["Plane-wave PAW DFT on slabs in VASP 6.6.1, with no zero-point terms. A learned potential proposed the structures, r²SCAN+rVV10 converged them, and any other method is a single point on those. This sort of step missed our check against measurements. Against 4 measured apparent activation energies, of silanes with silica's OH and of water with Al–CH₃, with zero-point terms added, r²SCAN+rVV10 was off by 0.27 eV on average (31% of their mean size), and too low in 2. On the same structures the error was 0.26 eV (30%) in HSE06-D3(BJ), 0.28 eV (33%) in rev-vdW-DF2, 0.48 eV (56%) in RPBE. Of 5 differences over 0.3 eV between those cases, r²SCAN+rVV10 had the right sign in 3, and was off by 0.45 eV (55%) on average. One reference was measured in supercritical CO₂, and one is our slope through two measured rates. No barrier of a metal precursor, or on a nitride, was checked. As a rough test of energies, one molecule's ligand exchanges in r²SCAN+rVV10 released this share of a whole cycle's measured heat, which includes the film's condensation: 72% for Al₂O₃. These checks, and any counts of repeated searches, are from calculations in our DFT code, another code. On our DFT code's structures for 81 cases, VASP's barriers and energies differed from that code's by a mean 0.016 eV in r²SCAN+rVV10 (1.4% of their mean size), by 0.009 eV or less in HSE06-D3(BJ) and RPBE (under 1%), and by 0.031 eV in rev-vdW-DF2 (3%). In the 38 quickest of 64 cases that were repeated whole, r²SCAN+rVV10's values differed by a median 0.013 eV (1%). But three of those searches ended with another path or site, and had values up to fourfold, or 1.5 eV, apart. RPBE has no dispersion term, so can put a state that dispersion binds, as it does a large adsorbed molecule, far too high. The methods' agreement is therefore also counted without it. A value “on a cluster” is a hybrid's on the slab, corrected to the named method on a cluster that is cut from it, and so isn't independent of that hybrid's."], "members": [{"member": "α-cristobalite SiO₂(101) with 4.9 single silanols per nm²", "note": "Its own record lists a doubt. Its barrier is out of a deeper well, in which a bond has already changed.", "r²SCAN+rVV10": -0.53, "HSE06-D3(BJ)": -0.53, "rev-vdW-DF2": -0.52, "RPBE": -0.88}, {"member": "β-Si₃N₄(0001) with 6.0 NH₂ and 6.0 NH per nm²", "note": "Its own record lists a doubt.", "r²SCAN+rVV10": -0.39, "HSE06-D3(BJ)": -0.37, "rev-vdW-DF2": -0.39, "RPBE": -0.67}], "agreement": {"margin": 0.03, "all methods but RPBE": {"on_each_member's_sign": {"agree": 2, "disagree": 0}, "on_each_pair's_order": {"agree": 1, "disagree": 0}}, "all methods": {"on_each_member's_sign": {"agree": 2, "disagree": 0}, "on_each_pair's_order": {"agree": 1, "disagree": 0}}, "HSE06-D3(BJ) against r²SCAN+rVV10": {"on_each_member's_sign": {"agree": 2, "disagree": 0}, "on_each_pair's_order": {"agree": 1, "disagree": 0}, "mean_difference": 0.01, "mean_absolute_difference_as_percent_of_the_mean_size": 2.2, "mean_absolute_difference_in_changes_between_members_as_percent_of_their_mean_size": 14.3}, "rev-vdW-DF2 against r²SCAN+rVV10": {"on_each_member's_sign": {"agree": 2, "disagree": 0}, "on_each_pair's_order": {"agree": 1, "disagree": 0}, "mean_difference": 0.005, "mean_absolute_difference_as_percent_of_the_mean_size": 1.1, "mean_absolute_difference_in_changes_between_members_as_percent_of_their_mean_size": 7.1}, "RPBE against r²SCAN+rVV10": {"on_each_member's_sign": {"agree": 2, "disagree": 0}, "on_each_pair's_order": {"agree": 1, "disagree": 0}, "mean_difference": -0.315, "mean_absolute_difference_as_percent_of_the_mean_size": 68.5, "mean_absolute_difference_in_changes_between_members_as_percent_of_their_mean_size": 50.0}}}]}